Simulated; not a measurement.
{"formula": "CaLa14Y", "space_group": "P4/mmm", "property": "orbital make-up of the electronic states", "method": {"name": "r²SCAN, with Löwdin's projections of the states", "program": "our DFT code", "known_error": "In our tests on 61 crystals, our DFT code and VASP agreed within 0.05 eV on a centre and 1 point on a share nine times in ten, but another choice of orbitals often changes a share by 10 to 60% of itself, and typically moves a centre by 0.1 eV, or by 0.3 for an early metal's d and 0.7 for a metal's p."}, "notes": ["Our DFT code projects the states on free atoms' orbitals, made orthogonal by Löwdin's method, and our own script averages over energy, so counts and shares are approximate."], "caution": "Some of these results are doubtful; see the notes after them.", "structure": {"cell": {"a": 7.606, "c": 10.423}, "sites": [["Ca", "1a", 0, 0, 0], ["La", "1b", 0, 0, 0.5], ["La", "1d", 0.5, 0.5, 0.5], ["La", "2e", 0, 0.5, 0.5], ["La", "2f", 0, 0.5, 0], ["La", "8r", 0.2569, 0.2569, 0.2518], ["Y", "1c", 0.5, 0.5, 0]], "relaxed_in": "r²SCAN", "starting_structure": "a calculated one from the Alexandria database"}, "values": {"filled_shells": null, "shares_at_the_fermi_level_percent": null}, "ground_state": {"method": "r²SCAN", "program": "our DFT code", "energy_above_hull_meV_per_atom": 25, "magnetic_order": "antiferromagnetic"}, "notes_on_the_results": {"notes": ["A run for this analysis departs from the ground state's: a moment differs by 0.40 μB. So one of the two isn't converged, or they are in different states. For that reason its figures, which follow, don't count as the crystal's values. Filled states per atom, of the shells that this analysis covers, with their centre, and in brackets their mean energies around the 10% and the 90% mark: La 5d, 2.3 electrons at −0.83 eV (−1.60 to −0.16); La 4f, 0.1 electrons at −0.52 eV (−1.23 to −0.07); Y 4d, 1.8 electrons at −0.74 eV (−1.42 to −0.14). Energies are from the Fermi level, and states are counted down to −12 eV, or −17 for La 5d and Y 4d. A shell may have gaps between its marks, and a little weight in a distant band can pull either one far out. The d shells of La and Y are wide enough to take in part of their neighbours' states, so their counts can be too high. The f shell of La is empty in the free atom, so what is counted in it is mixed in from other states, and depends much on the projection.", "A run for this analysis departs from the ground state's: a moment differs by 0.40 μB. So one of the two isn't converged, or they are in different states. For that reason its figures, which follow, don't count as the crystal's values. States at the Fermi level, per eV and per atom of each element: Ca 3d 0.393, La 5d 1.255, La 4f 0.119 and Y 4d 1.124. So the states there are 2% Ca 3d, 77% La 5d, 7% La 4f, 5% Y 4d and 9% in other orbitals. The d shells of La and Y are wide enough to take in part of their neighbours' states, so their shares can be too high. The f shell of La is empty in the free atom, so its share depends much on the projection. All the states, of both spins, per eV and atom: 1.423 at the Fermi level. Below it they average 1.577 over 0.3 eV and 1.574 over 1.5 eV, and above it 1.570 and 1.740. Within 1.5 eV of the Fermi level, and averaged over about 0.1 eV, that density is highest (1.99) at +1.05 eV. It is lowest (1.26) at the lower end of that range.", "The remaining notes are on the crystal's structure and ground state.", "DFT often gives a metal weak moments that the real one lacks, so this one's may not be real."]}, "run_times": {"this_property": ["Our DFT code, r²SCAN single point with density of states, 8 runs (32 atoms, 324-point k-mesh for the density of states, spin-polarised): from 5.0 min (75 k-points) to 12 min (147 k-points) on 16 vCPUs (AMD EPYC), summing to 70 min.", "Of these, the runs added for the analysis of the shells (methods run: r²SCAN) used 8.8 vCPU-hours.", "Of these, the runs added for the analysis of the Fermi level (methods run: r²SCAN) used 9.9 vCPU-hours.", "A calculation may also rest on runs that weren't added for it."]}}